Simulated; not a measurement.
{"formula": "VAu2", "space_group": "Immm", "property": "surface energy and work function", "of": {"face": "(1 1 0)", "termination": "VAu2, with VAu2 at 2.41 Å beneath it as cut"}, "method": {"name": "r²SCAN on a slab", "program": "dft", "known_error": "In our r²SCAN tests on four faces of Fe and Ni, work functions were 0.25 to 1.0 eV too low, and Fe's mean surface energy matched measurement; other magnets' are untested."}, "notes": ["The slab was started in the crystal's magnetic order, and no other was tried at the face.", "The surface stress is rough: in our test on one face of a metal, it went from 0.8 to 1.9 N/m with the mesh and the thickness.", "The moments are sizes, for each element's outermost atoms, however deep those lie. Each is within a sphere whose radius is about 0.4 of its atom's shortest bond, so a change in that bond at the face changes the value by that alone.", "The cut breaks 19.3 Au–Au (2.84 to 3.27 Å), 19.3 V–Au (2.79 to 2.80 Å) and 4.8 V–V (3.27 Å) bonds per nm², for the two new faces together.", "The slab is bare and stoichiometric. A learned potential (PET-OMat) chose its cut and starting positions, from which r²SCAN relaxed it, with its middle held. A reconstruction may have been missed, and no other thickness was tried.", "The values leave out spin–orbit coupling.", "The remaining notes are on the crystal's structure and ground state.", "A measured crystal that otherwise matches it is reported with a distortion to a lower symmetry, which the calculated one lacks.", "r²SCAN can give a metal moments that are too large, or that the real one lacks, and can choose the wrong order.", "r²SCAN's large moments on V made several metals' volumes over 5% too large in our tests."], "caution": "The crystal's structure or ground state is in some doubt; see the notes after the results.", "structure": {"cell": {"a": 3.265, "b": 3.576, "c": 8.574}, "sites": [["V", "2a", 0, 0, 0], ["Au", "4i", 0, 0, 0.3368]], "relaxed_in": "r²SCAN", "starting_structure": "a measured one from the Crystallography Open Database", "slab": {"atoms": 36, "thickness_A": 14.5, "surface_cell": {"a": 4.93, "b": 8.43, "gamma": 89.0}}}, "values": {"surface_energy_J_per_m2": 1.19, "work_function_eV": 4.61, "tensile_surface_stress_averaged_over_directions_N_per_m": 2.0, "outer_atoms_move_out_from_slab_middle_A": {"Au": 0.05, "V": -0.06}, "moment_within_spheres_of_topmost_atoms_μB": {"V": 2.36}, "their_moment_within_spheres_in_the_crystal_μB": {"V": 2.21}}, "ground_state": {"method": "r²SCAN", "program": "dft", "energy_above_hull_meV_per_atom": 0, "magnetic_order": "antiferromagnetic"}, "notes_on_the_results": {"notes": ["The remaining notes are on the crystal's structure and ground state.", "The crystal's relaxation began in space group Cmcm with 6 atoms in the primitive cell, and ended within 0.03 Å of the higher symmetry of space group Immm.", "Learned potentials relaxed some other structures of this formula and put them higher, and DFT didn't calculate them, so one may still be lower."]}, "run_times": {"this_property": ["The learned potential PET-OMat, first guess at the structure, which DFT may not use (12 atoms): 9 s on 4 vCPUs (AMD EPYC).", "The learned potential PET-OMat, screening and relaxations of candidate slabs, 3 runs (at most 96 atoms): from 35 s (1 face) to 2.1 min (12 faces) on 16 vCPUs, summing to 3.9 min.", "r²SCAN relaxation in a fixed cell, 4 runs (spin-polarised, cell with vacuum): from 13 min (24 atoms, 48 k-points, 4 steps) to 33 min (24 atoms, 48 k-points, 6 steps) on 16 vCPUs, summing to 84 min.", "r²SCAN single point, 7 runs (spin-polarised): from 2.2 min (12 atoms, 1,152 k-points) to 20 min (36 atoms, 77 k-points, cell with vacuum) on 16 vCPUs, summing to 63 min.", "Together these used 40 vCPU-hours.", "These runs were for 4 cuts of its faces together."]}}